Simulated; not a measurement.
{"formula": "Sr2CaTi3O9", "space_group": "P4/mmm", "property": "large polarons", "method": {"name": "r²SCAN, by Fröhlich's model and Feynman's solution of it, from the band masses, the Born charges and the vibrations at Γ", "program": "dft", "known_error": "In our tests on six simple semiconductors and halides, the electrons' coupling lay within 20% of the value that follows from measurements in five (listed by Devreese, arXiv:cond-mat/0004497) and was half of it in CuCl (whose measured phonon we took from memory), and holes, edges of d or f bands and compounds of Pb, Bi or Po weren't tested."}, "notes": ["The remaining notes are on the crystal's structure and ground state.", "The gap in r²SCAN is typically 20 to 30% too narrow, by our tests."], "caution": "Some of these results are doubtful; see the notes after them.", "values": {"electron_frohlich_coupling": null, "electron_polaron_binding_meV": null, "electron_polaron_mass_m_e": null, "hole_frohlich_coupling": null, "hole_polaron_binding_meV": null, "hole_polaron_mass_m_e": null, "mean_longitudinal_polar_phonon_meV": null}, "structure": {"cell": {"a": 3.889, "c": 11.664}, "sites": [["Sr", "2g", 0, 0, 0.3318], ["Ca", "1a", 0, 0, 0], ["Ti", "1d", 0.5, 0.5, 0.5], ["Ti", "2h", 0.5, 0.5, 0.1638], ["O", "1c", 0.5, 0.5, 0], ["O", "2e", 0, 0.5, 0.5], ["O", "2h", 0.5, 0.5, 0.3321], ["O", "4i", 0, 0.5, 0.1622]], "relaxed_in": "r²SCAN", "starting_structure": "a calculated one from the Materials Project"}, "ground_state": {"method": "r²SCAN", "program": "dft", "energy_above_hull_meV_per_atom": 23, "magnetic_order": "none"}, "notes_on_the_results": {"notes": ["A vibration at Γ is imaginary, at 115i cm⁻¹, so the crystal would distort. That vibration's kinetic energy is 54% O, 32% Ca and 14% Ti. The model can't be solved with that vibration. ε∞, which doesn't depend on the vibrations, is 5.62.", "The remaining notes are on the crystal's structure and ground state.", "Another structure of this formula, one from the Materials Project in space group Pm, lies 11 meV per atom below the crystal."]}, "run_times": {"this_property": ["r²SCAN DFPT Γ-point phonons, permittivity and Born charges with their ground state (15 atoms, 100 k-points, further k-points of its own for the field's response): 18 s on 16 vCPUs (AMD EPYC).", "r²SCAN single point with band energies, 2 runs (15 atoms, 50 k-points, bands at 49 k-points): 21 s each on 4 vCPUs (Intel Xeon).", "Together these used 7.6 vCPU-minutes."]}}